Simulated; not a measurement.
{"formula": "VMnIrGa", "space_group": "I-4m2", "property": "plasma frequency and Fermi velocity", "method": {"name": "r²SCAN", "program": "The DFT code and BoltzTraP2 26.3.1", "known_error": "In our tests on 28 metals, its plasma frequencies missed the measured ones by 13% in the median and were mostly too high, most of all in the magnets Fe and FeSn, at 1.7 and 2.6 times the measured."}, "notes": ["BoltzTraP2 interpolated the bands from 301 irreducible k-points. The sums over the Fermi surface are at 300 K, without spin–orbit coupling. The plasma frequency is Drude's, unscreened. All electrons are taken to have one mean free path λ, which isn't calculated. Correlations that make electrons heavier are left out.", "These are the figures of the magnetic order that is given, and can change much with that order.", "The remaining notes are on the crystal's structure and ground state.", "r²SCAN can give a metal moments that are too large, or that the real one lacks, and can choose the wrong order."], "values": {"plasma_frequency_eV": 3.74, "rms_fermi_velocity_1e5_m_per_s": 3.67, "resistivity_times_mean_free_path_1e-16_ohm_m2": 13.5, "lowest_plasma_frequency_eV": 3.36, "highest_plasma_frequency_eV": 4.41, "resistivity_times_mean_free_path_along_best_axis_1e-16_ohm_m2": 10.7, "resistivity_times_mean_free_path_along_worst_axis_1e-16_ohm_m2": 15.6, "spin_polarisation_of_current_percent": -29}, "structure": {"cell": {"a": 3.843, "c": 7.437}, "sites": [["V", "2a", 0, 0, 0], ["Mn", "2c", 0, 0.5, 0.25], ["Ir", "2d", 0, 0.5, 0.75], ["Ga", "2b", 0, 0, 0.5]], "relaxed_in": "r²SCAN", "starting_structure": "a calculated one from the Open Quantum Materials Database"}, "ground_state": {"method": "r²SCAN", "program": "dft", "energy_above_hull_meV_per_atom": 40, "magnetic_order": "ferrimagnetic"}, "notes_on_the_results": {"notes": ["The plasma frequency is 3.36 eV in the ab plane and 4.41 along c, with a root mean square of 3.74.", "The resistivity times λ is 15.6 × 10⁻¹⁶ Ω m² in the ab plane and 10.7 along c, with a harmonic mean of 13.5.", "The mean plasma frequency is 2.23 eV for the majority spin and 3.00 eV for the minority spin, which add in squares. In these sums the two spins have 0.13 and 0.42 states per eV and atom, with root-mean-square velocities of 4.50 and 3.37 × 10⁵ m/s. With one relaxation time, the current's spin polarisation is 29%, in favour of the minority spin.", "The remaining notes are on the crystal's structure and ground state.", "The crystal's relaxation began in space group F-43m with 4 atoms in the primitive cell, and didn't keep that symmetry."]}, "run_times": {"this_property": ["r²SCAN single point with band energies, 3 runs (4 atoms, 3,888 k-points, spin-polarised): from 14 s (bands at 163 k-points) to 19 s (bands at 320 k-points) on 16 vCPUs (AMD EPYC), summing to 52 s.", "BoltzTraP2, band interpolation and Boltzmann transport, 2 runs (4 atoms, 10 bands): 12 s (301 irreducible k-points) and 13 s (163 irreducible k-points) on 4 vCPUs (AMD EPYC).", "Together these used 16 vCPU-minutes."]}}